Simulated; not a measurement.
{"material": "amorphous La₀.₉Mg₀.₁O₁.₄₅ on 4H-SiC", "family": "amorphous insulators on GaN and silicon carbide", "design": {"channel": "4H-SiC", "host": "La", "guest": "Mg", "share": 0.1, "nitrogen": 0}, "what": "one periodic stack of amorphous La₀.₉Mg₀.₁O₁.₄₅ and 4H-SiC(0001), with two interfaces", "formula": "La32Mg4C120H24O64Si120", "method": "Quenched from the melt with the learned potential PET-MAD, and partly relaxed in r²SCAN with the channel's inner planes held. The barriers use this stack's line-up, HSE06 edges for the channel, and dielectric-dependent PBE0 edges for the vibrating glass. The channel is two mirrored halves, whose backs are capped with hydrogen and face each other across a gap.", "check_against_measurements": {"summary": "Barriers for holes were compared with 18 photoemission values from three groups, mostly of simple oxides on GaN. A change of insulator within one group's values was 0.63 eV off, against 1.03 eV for predicting no change, but among the metal oxides alone it was hardly better than predicting no change. Barriers for electrons failed the same check (1.6 eV off, no better than no change), and oxynitrides, the interface's own dipole and the other properties are unchecked.", "properties": {"barrier for holes": {"bar": "missed, with an error in a change of 0.63 eV, where 0.5 was allowed and predicting no change gives 1.03", "least_change_taken_as_resolved": "0.65 eV"}}, "failed": {"barrier for electrons": "an error in a change of 1.63 eV, against a bar of 0.50 and 1.60 for predicting no change"}}, "known_limit": "Against 12 measured cases on GaN and SiC, ten of this method's conduction edges were within about 0.8 eV, as often high as low. MgO's was about 3 eV too low, and that of an oxide of Al and Ti 1.5 eV too high. So a change in the barrier for electrons between insulators was no better than predicting none.", "caveats": ["By our own rule, a cell is partly crystallised if its cations' strongest Bragg peak is over half a perfect crystal's. Glassy ones have 0.15 to 0.4 of it, and some lie between.", "The hybrid's gaps of these glasses can miss those of real films by about 2 eV either way. Silica's is 9.9 eV against a measured 8.9 (Afanas'ev and Stesmans, 2000), and MgO's barriers on GaN are 2.3 eV for holes and 0.1 for electrons, against a measured 1.2 and 2.8 (Supardan and colleagues, 2019)."], "caution": "Some of these results are doubtful; see the notes after them.", "quench_ps": 13.8, "partly_crystallised": false, "strongest_bragg_peak_of_the_cations": 0.314, "barriers_ev": {"electrons": 0.298, "holes": 1.722}, "r2scan_gap_at_one_k_point_ev": 1.722, "largest_force_left_ev_angstrom": 0.077, "structure_from_learned_potential": {"lattice_angstrom": [[9.228, 5.328, 0.0], [-9.228, 5.328, 0.0], [0.0, 0.0, 46.491]], "sites_fractional": [["Si", 0.0029, 0.4989, 0.5833], ["Si", 0.1627, 0.8303, 0.5914], ["Si", 0.9955, 0.9976, 0.5894], ["Si", 0.1687, 0.3325, 0.5916], ["Si", 0.3332, 0.6673, 0.5905], ["Si", 0.3294, 0.1631, 0.5916], ["Si", 0.5002, 0.4997, 0.5913], ["Si", 0.6668, 0.834, 0.5892], ["Si", 0.4996, 0.999, 0.5903], ["Si", 0.6681, 0.332, 0.5888], ["Si", 0.8341, 0.6667, 0.5897], ["Si", 0.8362, 0.1708, 0.5894], ["C", 0.1689, 0.6691, 0.5754], ["C", 0.3309, 0.9978, 0.5773], ["C", 0.1657, 0.1657, 0.5768], ["C", 0.3336, 0.4998, 0.5771], ["C", 0.499, 0.8326, 0.5761], ["C", 0.4983, 0.3314, 0.5772], ["C", 0.6666, 0.6654, 0.5764], ["C", 0.832, 0.0016, 0.5755], ["C", 0.6667, 0.1656, 0.5757], ["C", 0.8338, 0.5002, 0.575], ["C", 0.9992, 0.8322, 0.5761], ["C", 0.0042, 0.332, 0.5751], ["Si", 0.1675, 0.6676, 0.5349], ["Si", 0.3326, 0.9997, 0.5361], ["Si", 0.1668, 0.1668, 0.536], ["Si", 0.3335, 0.4998, 0.5361], ["Si", 0.4997, 0.8332, 0.5356], ["Si", 0.499, 0.3327, 0.536], ["Si", 0.6664, 0.6663, 0.5357], ["Si", 0.8329, 0.0003, 0.5353], ["Si", 0.6661, 0.1658, 0.5354], ["Si", 0.8333, 0.5003, 0.5346], ["Si", 0.0001, 0.8333, 0.5356], ["Si", 0.0011, 0.3328, 0.5347], ["C", 0.1667, 0.5, 0.5219], ["C", 0.3333, 0.8333, 0.5219], ["C", 0.1667, 1.0, 0.5219], ["C", 0.3333, 0.3333, 0.5219], ["C", 0.5, 0.6667, 0.5219], ["C", 0.5, 0.1667, 0.5219], ["C", 0.6667, 0.5, 0.5219], ["C", 0.8333, 0.8333, 0.5219], ["C", 0.6667, 1.0, 0.5219], ["C", 0.8333, 0.3333, 0.5219], ["C", 0.0, 0.6667, 0.5219], ["C", 0.0, 0.1667, 0.5219], ["Si", 0.1667, 0.5, 0.4811], ["Si", 0.3333, 0.8333, 0.4811], ["Si", 0.1667, 1.0, 0.4811], ["Si", 0.3333, 0.3333, 0.4811], ["Si", 0.5, 0.6667, 0.4811], ["Si", 0.5, 0.1667, 0.4811], ["Si", 0.6667, 0.5, 0.4811], ["Si", 0.8333, 0.8333, 0.4811], ["Si", 0.6667, 1.0, 0.4811], ["Si", 0.8333, 0.3333, 0.4811], ["Si", 0.0, 0.6667, 0.4811], ["Si", 0.0, 0.1667, 0.4811], ["C", 0.1667, 0.6667, 0.4676], ["C", 0.3333, 0.0, 0.4676], ["C", 0.1667, 0.1667, 0.4676], ["C", 0.3333, 0.5, 0.4676], ["C", 0.5, 0.8333, 0.4676], ["C", 0.5, 0.3333, 0.4676], ["C", 0.6667, 0.6667, 0.4676], ["C", 0.8333, 0.0, 0.4676], ["C", 0.6667, 0.1667, 0.4676], ["C", 0.8333, 0.5, 0.4676], ["C", 0.0, 0.8333, 0.4676], ["C", 0.0, 0.3333, 0.4676], ["Si", 0.1667, 0.6667, 0.427], ["Si", 0.3333, 0.0, 0.427], ["Si", 0.1667, 0.1667, 0.427], ["Si", 0.3333, 0.5, 0.427], ["Si", 0.5, 0.8333, 0.427], ["Si", 0.5, 0.3333, 0.427], ["Si", 0.6667, 0.6667, 0.427], ["Si", 0.8333, 0.0, 0.427], ["Si", 0.6667, 0.1667, 0.427], ["Si", 0.8333, 0.5, 0.427], ["Si", 0.0, 0.8333, 0.427], ["Si", 0.0, 0.3333, 0.427], ["C", 1.0, 0.5, 0.4136], ["C", 0.1667, 0.8333, 0.4136], ["C", 0.0, 0.0, 0.4136], ["C", 0.1667, 0.3333, 0.4136], ["C", 0.3333, 0.6667, 0.4136], ["C", 0.3333, 0.1667, 0.4136], ["C", 0.5, 0.5, 0.4136], ["C", 0.6667, 0.8333, 0.4136], ["C", 0.5, 1.0, 0.4136], ["C", 0.6667, 0.3333, 0.4136], ["C", 0.8333, 0.6667, 0.4136], ["C", 0.8333, 0.1667, 0.4136], ["Si", 1.0, 0.5, 0.3728], ["Si", 0.1667, 0.8333, 0.3728], ["Si", 0.0, 0.0, 0.3728], ["Si", 0.1667, 0.3333, 0.3728], ["Si", 0.3333, 0.6667, 0.3728], ["Si", 0.3333, 0.1667, 0.3728], ["Si", 0.5, 0.5, 0.3728], ["Si", 0.6667, 0.8333, 0.3728], ["Si", 0.5, 1.0, 0.3728], ["Si", 0.6667, 0.3333, 0.3728], ["Si", 0.8333, 0.6667, 0.3728], ["Si", 0.8333, 0.1667, 0.3728], ["C", 0.1667, 0.6667, 0.3593], ["C", 0.3333, 0.0, 0.3593], ["C", 0.1667, 0.1667, 0.3593], ["C", 0.3333, 0.5, 0.3593], ["C", 0.5, 0.8333, 0.3593], ["C", 0.5, 0.3333, 0.3593], ["C", 0.6667, 0.6667, 0.3593], ["C", 0.8333, 0.0, 0.3593], ["C", 0.6667, 0.1667, 0.3593], ["C", 0.8333, 0.5, 0.3593], ["C", 0.0, 0.8333, 0.3593], ["C", 0.0, 0.3333, 0.3593], ["H", 0.1667, 0.6667, 0.3362], ["H", 0.3333, 0.0, 0.3362], ["H", 0.1667, 0.1667, 0.3362], ["H", 0.3333, 0.5, 0.3362], ["H", 0.5, 0.8333, 0.3362], ["H", 0.5, 0.3333, 0.3362], ["H", 0.6667, 0.6667, 0.3362], ["H", 0.8333, 0.0, 0.3362], ["H", 0.6667, 0.1667, 0.3362], ["H", 0.8333, 0.5, 0.3362], ["H", 0.0, 0.8333, 0.3362], ["H", 0.0, 0.3333, 0.3362], ["Si", 0.0037, 0.502, 0.9992], ["Si", 0.1635, 0.8327, 0.9996], ["Si", 0.0019, 0.9997, 0.0068], ["Si", 0.1659, 0.3313, 0.9987], ["Si", 0.3354, 0.6694, 0.9972], ["Si", 0.3333, 0.164, 0.9987], ["Si", 0.5035, 0.5046, 0.9988], ["Si", 0.6739, 0.8383, 0.0], ["Si", 0.5027, 0.0016, 0.9986], ["Si", 0.6686, 0.3361, 0.9984], ["Si", 0.8321, 0.6697, 0.999], ["Si", 0.8363, 0.1711, 0.0005], ["C", 0.1696, 0.6686, 0.0129], ["C", 0.334, 0.9991, 0.0128], ["C", 0.1707, 0.169, 0.0141], ["C", 0.3332, 0.5008, 0.0118], ["C", 0.5026, 0.8346, 0.0122], ["C", 0.5004, 0.3342, 0.0122], ["C", 0.6678, 0.6692, 0.0137], ["C", 0.8358, 0.0047, 0.015], ["C", 0.6677, 0.169, 0.0129], ["C", 0.8351, 0.5025, 0.0125], ["C", 0.9987, 0.831, 0.0148], ["C", 0.003, 0.3356, 0.0136], ["Si", 0.1677, 0.667, 0.0536], ["Si", 0.3338, 0.9999, 0.0536], ["Si", 0.1678, 0.1676, 0.0547], ["Si", 0.3331, 0.5005, 0.0532], ["Si", 0.4998, 0.8331, 0.0534], ["Si", 0.5002, 0.3335, 0.0533], ["Si", 0.6665, 0.6666, 0.054], ["Si", 0.8334, 0.0008, 0.0552], ["Si", 0.6666, 0.1673, 0.0537], ["Si", 0.8334, 0.5002, 0.0535], ["Si", 0.9996, 0.8324, 0.055], ["Si", 0.0007, 0.3341, 0.054], ["C", 0.1667, 0.5, 0.0676], ["C", 0.3333, 0.8333, 0.0676], ["C", 0.1667, 1.0, 0.0676], ["C", 0.3333, 0.3333, 0.0676], ["C", 0.5, 0.6667, 0.0676], ["C", 0.5, 0.1667, 0.0676], ["C", 0.6667, 0.5, 0.0676], ["C", 0.8333, 0.8333, 0.0676], ["C", 0.6667, 1.0, 0.0676], ["C", 0.8333, 0.3333, 0.0676], ["C", 0.0, 0.6667, 0.0676], ["C", 0.0, 0.1667, 0.0676], ["Si", 0.1667, 0.5, 0.1083], ["Si", 0.3333, 0.8333, 0.1083], ["Si", 0.1667, 1.0, 0.1083], ["Si", 0.3333, 0.3333, 0.1083], ["Si", 0.5, 0.6667, 0.1083], ["Si", 0.5, 0.1667, 0.1083], ["Si", 0.6667, 0.5, 0.1083], ["Si", 0.8333, 0.8333, 0.1083], ["Si", 0.6667, 1.0, 0.1083], ["Si", 0.8333, 0.3333, 0.1083], ["Si", 0.0, 0.6667, 0.1083], ["Si", 0.0, 0.1667, 0.1083], ["C", 0.1667, 0.6667, 0.1219], ["C", 0.3333, 0.0, 0.1219], ["C", 0.1667, 0.1667, 0.1219], ["C", 0.3333, 0.5, 0.1219], ["C", 0.5, 0.8333, 0.1219], ["C", 0.5, 0.3333, 0.1219], ["C", 0.6667, 0.6667, 0.1219], ["C", 0.8333, 0.0, 0.1219], ["C", 0.6667, 0.1667, 0.1219], ["C", 0.8333, 0.5, 0.1219], ["C", 0.0, 0.8333, 0.1219], ["C", 0.0, 0.3333, 0.1219], ["Si", 0.1667, 0.6667, 0.1625], ["Si", 0.3333, 0.0, 0.1625], ["Si", 0.1667, 0.1667, 0.1625], ["Si", 0.3333, 0.5, 0.1625], ["Si", 0.5, 0.8333, 0.1625], ["Si", 0.5, 0.3333, 0.1625], ["Si", 0.6667, 0.6667, 0.1625], ["Si", 0.8333, 0.0, 0.1625], ["Si", 0.6667, 0.1667, 0.1625], ["Si", 0.8333, 0.5, 0.1625], ["Si", 0.0, 0.8333, 0.1625], ["Si", 0.0, 0.3333, 0.1625], ["C", 1.0, 0.5, 0.1759], ["C", 0.1667, 0.8333, 0.1759], ["C", 0.0, 0.0, 0.1759], ["C", 0.1667, 0.3333, 0.1759], ["C", 0.3333, 0.6667, 0.1759], ["C", 0.3333, 0.1667, 0.1759], ["C", 0.5, 0.5, 0.1759], ["C", 0.6667, 0.8333, 0.1759], ["C", 0.5, 1.0, 0.1759], ["C", 0.6667, 0.3333, 0.1759], ["C", 0.8333, 0.6667, 0.1759], ["C", 0.8333, 0.1667, 0.1759], ["Si", 1.0, 0.5, 0.2166], ["Si", 0.1667, 0.8333, 0.2166], ["Si", 0.0, 0.0, 0.2166], ["Si", 0.1667, 0.3333, 0.2166], ["Si", 0.3333, 0.6667, 0.2166], ["Si", 0.3333, 0.1667, 0.2166], ["Si", 0.5, 0.5, 0.2166], ["Si", 0.6667, 0.8333, 0.2166], ["Si", 0.5, 1.0, 0.2166], ["Si", 0.6667, 0.3333, 0.2166], ["Si", 0.8333, 0.6667, 0.2166], ["Si", 0.8333, 0.1667, 0.2166], ["C", 0.1667, 0.6667, 0.2302], ["C", 0.3333, 0.0, 0.2302], ["C", 0.1667, 0.1667, 0.2302], ["C", 0.3333, 0.5, 0.2302], ["C", 0.5, 0.8333, 0.2302], ["C", 0.5, 0.3333, 0.2302], ["C", 0.6667, 0.6667, 0.2302], ["C", 0.8333, 0.0, 0.2302], ["C", 0.6667, 0.1667, 0.2302], ["C", 0.8333, 0.5, 0.2302], ["C", 0.0, 0.8333, 0.2302], ["C", 0.0, 0.3333, 0.2302], ["H", 0.1667, 0.6667, 0.2532], ["H", 0.3333, 0.0, 0.2532], ["H", 0.1667, 0.1667, 0.2532], ["H", 0.3333, 0.5, 0.2532], ["H", 0.5, 0.8333, 0.2532], ["H", 0.5, 0.3333, 0.2532], ["H", 0.6667, 0.6667, 0.2532], ["H", 0.8333, 0.0, 0.2532], ["H", 0.6667, 0.1667, 0.2532], ["H", 0.8333, 0.5, 0.2532], ["H", 0.0, 0.8333, 0.2532], ["H", 0.0, 0.3333, 0.2532], ["La", 0.3043, 0.8607, 0.9312], ["O", 0.573, 0.4569, 0.7694], ["O", 0.7655, 0.4268, 0.6778], ["La", 0.4568, 0.3343, 0.9314], ["O", 0.2242, 0.26, 0.7645], ["La", 0.698, 0.3967, 0.8549], ["La", 0.9857, 0.2247, 0.7327], ["O", 0.8689, 0.9531, 0.7537], ["O", 0.6709, 0.3383, 0.963], ["O", 0.1618, 0.458, 0.8659], ["O", 0.984, 0.5597, 0.8361], ["O", 0.8897, 0.6471, 0.752], ["O", 0.526, 0.781, 0.6773], ["La", 0.1078, 0.6317, 0.7298], ["O", 0.4322, 0.7827, 0.8965], ["O", 0.1584, 0.9156, 0.7612], ["La", 0.7035, 0.0867, 0.8093], ["O", 0.9186, 0.3962, 0.7272], ["La", 0.1115, 0.7881, 0.8073], ["O", 0.1507, 0.8094, 0.6262], ["La", 0.8833, 0.5566, 0.9311], ["O", 0.5144, 0.6691, 0.7519], ["O", 0.6709, 0.6968, 0.8819], ["O", 0.8505, 0.1933, 0.6239], ["O", 0.3367, 0.6743, 0.9617], ["La", 0.4176, 0.422, 0.732], ["O", 0.345, 0.8187, 0.7196], ["O", 0.1065, 0.6671, 0.9055], ["O", 0.3035, 0.803, 0.8394], ["O", 0.631, 0.2722, 0.8093], ["La", 0.5273, 0.2954, 0.659], ["La", 0.2456, 0.0979, 0.8699], ["O", 0.5014, 0.4831, 0.6854], ["O", 0.1036, 0.1448, 0.9015], ["O", 0.8939, 0.2587, 0.7797], ["O", 0.5023, 0.999, 0.6252], ["O", 0.8424, 0.1671, 0.9656], ["O", 0.4296, 0.3217, 0.8587], ["La", 0.0437, 0.0663, 0.7934], ["La", 0.0827, 0.4195, 0.8147], ["O", 0.5139, 0.5164, 0.9639], ["La", 0.5963, 0.8785, 0.7238], ["O", 0.919, 0.3388, 0.911], ["La", 0.5854, 0.737, 0.9256], ["La", 0.1678, 0.4726, 0.9271], ["O", 0.3204, 0.1553, 0.9639], ["O", 0.1403, 0.6112, 0.6784], ["Mg", 0.7496, 0.7585, 0.8439], ["La", 0.3793, 0.0358, 0.7354], ["O", 0.1686, 0.3315, 0.6269], ["La", 0.9255, 0.184, 0.8773], ["La", 0.6997, 0.0308, 0.6559], ["O", 0.6692, 0.8366, 0.624], ["La", 0.9419, 0.5245, 0.6461], ["O", 0.9183, 0.8292, 0.8164], ["La", 0.1144, 0.1021, 0.6609], ["La", 0.6923, 0.6952, 0.6589], ["La", 0.4112, 0.7346, 0.7926], ["Mg", 0.7231, 0.2659, 0.7045], ["La", 0.3231, 0.8597, 0.6632], ["O", 0.7075, 0.8611, 0.966], ["O", 0.3348, 0.4985, 0.8133], ["O", 0.7843, 0.0139, 0.9132], ["O", 0.87, 0.901, 0.685], ["O", 0.8347, 0.6818, 0.9644], ["O", 0.6354, 0.8233, 0.8173], ["O", 0.836, 0.6552, 0.6248], ["O", 0.5327, 0.9658, 0.7684], ["O", 0.386, 0.4873, 0.9109], ["La", 0.9664, 0.0565, 0.9447], ["O", 0.1982, 0.9832, 0.6951], ["O", 0.688, 0.3432, 0.6233], ["Mg", 0.4704, 0.9391, 0.8688], ["O", 0.6482, 0.5561, 0.8269], ["O", 0.3218, 0.1587, 0.6271], ["O", 0.7809, 0.1141, 0.7052], ["O", 0.3961, 0.0435, 0.8945], ["Mg", 0.1484, 0.6373, 0.8661], ["La", 0.9793, 0.8633, 0.7242], ["O", 0.6716, 0.1148, 0.8588], ["O", 0.5331, 0.0947, 0.6827], ["O", 0.2293, 0.0697, 0.8204], ["O", 0.5012, 0.5014, 0.6266], ["O", 0.1417, 0.828, 0.9653], ["O", 0.5802, 0.2704, 0.7314], ["O", 0.6708, 0.3808, 0.9047], ["O", 0.9635, 0.1636, 0.8286], ["La", 0.4225, 0.3263, 0.8065], ["O", 0.321, 0.6685, 0.6253], ["La", 0.4263, 0.5535, 0.8632], ["La", 0.3094, 0.513, 0.6618], ["La", 0.7585, 0.3912, 0.7656], ["O", 0.1603, 0.6181, 0.7789], ["O", 0.5065, 0.0045, 0.9634], ["O", 0.982, 0.989, 0.6239], ["La", 0.688, 0.1688, 0.929], ["La", 0.7178, 0.6955, 0.7822], ["O", 0.1793, 0.3085, 0.6972], ["O", 0.1528, 0.3086, 0.9637], ["O", 0.0109, 0.5008, 0.9643]]}, "structure_after_r2scan": {"lattice_angstrom": [[9.228, 5.328, 0.0], [-9.228, 5.328, 0.0], [0.0, 0.0, 46.491]], "sites_fractional": [["Si", 0.0018, 0.4999, 0.579], ["Si", 0.1603, 0.8305, 0.5911], ["Si", 0.9943, 0.9972, 0.5894], ["Si", 0.1687, 0.3328, 0.5918], ["Si", 0.3322, 0.6662, 0.5905], ["Si", 0.3272, 0.1617, 0.5916], ["Si", 0.4992, 0.5, 0.5913], ["Si", 0.6655, 0.8345, 0.5892], ["Si", 0.4967, 0.997, 0.5901], ["Si", 0.6651, 0.3288, 0.589], ["Si", 0.8329, 0.6682, 0.5899], ["Si", 0.8338, 0.1696, 0.5898], ["C", 0.1674, 0.6685, 0.5754], ["C", 0.3292, 0.9971, 0.5772], ["C", 0.1643, 0.1657, 0.5769], ["C", 0.3327, 0.4994, 0.5771], ["C", 0.4974, 0.8316, 0.5761], ["C", 0.4974, 0.331, 0.5774], ["C", 0.6658, 0.6659, 0.5765], ["C", 0.8313, 0.0019, 0.5757], ["C", 0.6649, 0.164, 0.5758], ["C", 0.8325, 0.4994, 0.5756], ["C", 0.9978, 0.8321, 0.5759], ["C", 0.0027, 0.3328, 0.5757], ["Si", 0.1681, 0.6683, 0.5344], ["Si", 0.3322, 0.9998, 0.5362], ["Si", 0.167, 0.1668, 0.5361], ["Si", 0.3338, 0.4997, 0.5362], ["Si", 0.4997, 0.8328, 0.5357], ["Si", 0.4984, 0.3321, 0.5362], ["Si", 0.6664, 0.6669, 0.5358], ["Si", 0.8323, 0.0001, 0.5355], ["Si", 0.6654, 0.1649, 0.5355], ["Si", 0.8323, 0.5001, 0.5342], ["Si", 0.9997, 0.8337, 0.5356], ["Si", 0.0008, 0.332, 0.5344], ["C", 0.1667, 0.5, 0.5219], ["C", 0.3333, 0.8333, 0.5219], ["C", 0.1667, 1.0, 0.5219], ["C", 0.3333, 0.3333, 0.5219], ["C", 0.5, 0.6667, 0.5219], ["C", 0.5, 0.1667, 0.5219], ["C", 0.6667, 0.5, 0.5219], ["C", 0.8333, 0.8333, 0.5219], ["C", 0.6667, 1.0, 0.5219], ["C", 0.8333, 0.3333, 0.5219], ["C", 0.0, 0.6667, 0.5219], ["C", 0.0, 0.1667, 0.5219], ["Si", 0.1667, 0.5, 0.4811], ["Si", 0.3333, 0.8333, 0.4811], ["Si", 0.1667, 1.0, 0.4811], ["Si", 0.3333, 0.3333, 0.4811], ["Si", 0.5, 0.6667, 0.4811], ["Si", 0.5, 0.1667, 0.4811], ["Si", 0.6667, 0.5, 0.4811], ["Si", 0.8333, 0.8333, 0.4811], ["Si", 0.6667, 1.0, 0.4811], ["Si", 0.8333, 0.3333, 0.4811], ["Si", 0.0, 0.6667, 0.4811], ["Si", 0.0, 0.1667, 0.4811], ["C", 0.1667, 0.6667, 0.4676], ["C", 0.3333, 0.0, 0.4676], ["C", 0.1667, 0.1667, 0.4676], ["C", 0.3333, 0.5, 0.4676], ["C", 0.5, 0.8333, 0.4676], ["C", 0.5, 0.3333, 0.4676], ["C", 0.6667, 0.6667, 0.4676], ["C", 0.8333, 0.0, 0.4676], ["C", 0.6667, 0.1667, 0.4676], ["C", 0.8333, 0.5, 0.4676], ["C", 0.0, 0.8333, 0.4676], ["C", 0.0, 0.3333, 0.4676], ["Si", 0.1667, 0.6667, 0.427], ["Si", 0.3333, 0.0, 0.427], ["Si", 0.1667, 0.1667, 0.427], ["Si", 0.3333, 0.5, 0.427], ["Si", 0.5, 0.8333, 0.427], ["Si", 0.5, 0.3333, 0.427], ["Si", 0.6667, 0.6667, 0.427], ["Si", 0.8333, 0.0, 0.427], ["Si", 0.6667, 0.1667, 0.427], ["Si", 0.8333, 0.5, 0.427], ["Si", 0.0, 0.8333, 0.427], ["Si", 0.0, 0.3333, 0.427], ["C", 1.0, 0.5, 0.4136], ["C", 0.1667, 0.8333, 0.4136], ["C", 0.0, 0.0, 0.4136], ["C", 0.1667, 0.3333, 0.4136], ["C", 0.3333, 0.6667, 0.4136], ["C", 0.3333, 0.1667, 0.4136], ["C", 0.5, 0.5, 0.4136], ["C", 0.6667, 0.8333, 0.4136], ["C", 0.5, 1.0, 0.4136], ["C", 0.6667, 0.3333, 0.4136], ["C", 0.8333, 0.6667, 0.4136], ["C", 0.8333, 0.1667, 0.4136], ["Si", 1.0, 0.5, 0.3728], ["Si", 0.1667, 0.8333, 0.3728], ["Si", 0.0, 0.0, 0.3728], ["Si", 0.1667, 0.3333, 0.3728], ["Si", 0.3333, 0.6667, 0.3728], ["Si", 0.3333, 0.1667, 0.3728], ["Si", 0.5, 0.5, 0.3728], ["Si", 0.6667, 0.8333, 0.3728], ["Si", 0.5, 1.0, 0.3728], ["Si", 0.6667, 0.3333, 0.3728], ["Si", 0.8333, 0.6667, 0.3728], ["Si", 0.8333, 0.1667, 0.3728], ["C", 0.1667, 0.6667, 0.3593], ["C", 0.3333, 0.0, 0.3593], ["C", 0.1667, 0.1667, 0.3593], ["C", 0.3333, 0.5, 0.3593], ["C", 0.5, 0.8333, 0.3593], ["C", 0.5, 0.3333, 0.3593], ["C", 0.6667, 0.6667, 0.3593], ["C", 0.8333, 0.0, 0.3593], ["C", 0.6667, 0.1667, 0.3593], ["C", 0.8333, 0.5, 0.3593], ["C", 0.0, 0.8333, 0.3593], ["C", 0.0, 0.3333, 0.3593], ["H", 0.1667, 0.6667, 0.3362], ["H", 0.3333, 0.0, 0.3362], ["H", 0.1667, 0.1667, 0.3362], ["H", 0.3333, 0.5, 0.3362], ["H", 0.5, 0.8333, 0.3362], ["H", 0.5, 0.3333, 0.3362], ["H", 0.6667, 0.6667, 0.3362], ["H", 0.8333, 0.0, 0.3362], ["H", 0.6667, 0.1667, 0.3362], ["H", 0.8333, 0.5, 0.3362], ["H", 0.0, 0.8333, 0.3362], ["H", 0.0, 0.3333, 0.3362], ["Si", 0.0028, 0.5013, 0.9994], ["Si", 0.1642, 0.8329, 0.9998], ["Si", 0.0016, 0.9994, 0.0109], ["Si", 0.1634, 0.33, 0.9987], ["Si", 0.3342, 0.6671, 0.9975], ["Si", 0.3333, 0.1622, 0.9988], ["Si", 0.5018, 0.502, 0.9986], ["Si", 0.6703, 0.8343, 0.0003], ["Si", 0.5014, 0.9997, 0.9988], ["Si", 0.6673, 0.3342, 0.9984], ["Si", 0.8301, 0.6688, 0.9989], ["Si", 0.8345, 0.1708, 0.0004], ["C", 0.1687, 0.668, 0.0129], ["C", 0.3336, 0.9982, 0.0131], ["C", 0.1693, 0.1674, 0.0139], ["C", 0.3319, 0.4986, 0.0117], ["C", 0.5015, 0.833, 0.0125], ["C", 0.4995, 0.3328, 0.0123], ["C", 0.666, 0.6669, 0.0138], ["C", 0.8351, 0.0029, 0.0146], ["C", 0.6665, 0.1674, 0.013], ["C", 0.8343, 0.502, 0.0123], ["C", 0.998, 0.8308, 0.0146], ["C", 0.0012, 0.3345, 0.0136], ["Si", 0.1679, 0.6669, 0.0535], ["Si", 0.3343, 0.9996, 0.0536], ["Si", 0.1684, 0.1681, 0.0551], ["Si", 0.3328, 0.5002, 0.053], ["Si", 0.4993, 0.8323, 0.0533], ["Si", 0.5003, 0.3331, 0.0532], ["Si", 0.6657, 0.6656, 0.0539], ["Si", 0.8326, 0.0005, 0.0555], ["Si", 0.6664, 0.1673, 0.0536], ["Si", 0.8328, 0.5, 0.0533], ["Si", 0.9993, 0.8313, 0.0554], ["Si", 0.0004, 0.3344, 0.0539], ["C", 0.1667, 0.5, 0.0676], ["C", 0.3333, 0.8333, 0.0676], ["C", 0.1667, 1.0, 0.0676], ["C", 0.3333, 0.3333, 0.0676], ["C", 0.5, 0.6667, 0.0676], ["C", 0.5, 0.1667, 0.0676], ["C", 0.6667, 0.5, 0.0676], ["C", 0.8333, 0.8333, 0.0676], ["C", 0.6667, 1.0, 0.0676], ["C", 0.8333, 0.3333, 0.0676], ["C", 0.0, 0.6667, 0.0676], ["C", 0.0, 0.1667, 0.0676], ["Si", 0.1667, 0.5, 0.1083], ["Si", 0.3333, 0.8333, 0.1083], ["Si", 0.1667, 1.0, 0.1083], ["Si", 0.3333, 0.3333, 0.1083], ["Si", 0.5, 0.6667, 0.1083], ["Si", 0.5, 0.1667, 0.1083], ["Si", 0.6667, 0.5, 0.1083], ["Si", 0.8333, 0.8333, 0.1083], ["Si", 0.6667, 1.0, 0.1083], ["Si", 0.8333, 0.3333, 0.1083], ["Si", 0.0, 0.6667, 0.1083], ["Si", 0.0, 0.1667, 0.1083], ["C", 0.1667, 0.6667, 0.1219], ["C", 0.3333, 0.0, 0.1219], ["C", 0.1667, 0.1667, 0.1219], ["C", 0.3333, 0.5, 0.1219], ["C", 0.5, 0.8333, 0.1219], ["C", 0.5, 0.3333, 0.1219], ["C", 0.6667, 0.6667, 0.1219], ["C", 0.8333, 0.0, 0.1219], ["C", 0.6667, 0.1667, 0.1219], ["C", 0.8333, 0.5, 0.1219], ["C", 0.0, 0.8333, 0.1219], ["C", 0.0, 0.3333, 0.1219], ["Si", 0.1667, 0.6667, 0.1625], ["Si", 0.3333, 0.0, 0.1625], ["Si", 0.1667, 0.1667, 0.1625], ["Si", 0.3333, 0.5, 0.1625], ["Si", 0.5, 0.8333, 0.1625], ["Si", 0.5, 0.3333, 0.1625], ["Si", 0.6667, 0.6667, 0.1625], ["Si", 0.8333, 0.0, 0.1625], ["Si", 0.6667, 0.1667, 0.1625], ["Si", 0.8333, 0.5, 0.1625], ["Si", 0.0, 0.8333, 0.1625], ["Si", 0.0, 0.3333, 0.1625], ["C", 1.0, 0.5, 0.1759], ["C", 0.1667, 0.8333, 0.1759], ["C", 0.0, 0.0, 0.1759], ["C", 0.1667, 0.3333, 0.1759], ["C", 0.3333, 0.6667, 0.1759], ["C", 0.3333, 0.1667, 0.1759], ["C", 0.5, 0.5, 0.1759], ["C", 0.6667, 0.8333, 0.1759], ["C", 0.5, 1.0, 0.1759], ["C", 0.6667, 0.3333, 0.1759], ["C", 0.8333, 0.6667, 0.1759], ["C", 0.8333, 0.1667, 0.1759], ["Si", 1.0, 0.5, 0.2166], ["Si", 0.1667, 0.8333, 0.2166], ["Si", 0.0, 0.0, 0.2166], ["Si", 0.1667, 0.3333, 0.2166], ["Si", 0.3333, 0.6667, 0.2166], ["Si", 0.3333, 0.1667, 0.2166], ["Si", 0.5, 0.5, 0.2166], ["Si", 0.6667, 0.8333, 0.2166], ["Si", 0.5, 1.0, 0.2166], ["Si", 0.6667, 0.3333, 0.2166], ["Si", 0.8333, 0.6667, 0.2166], ["Si", 0.8333, 0.1667, 0.2166], ["C", 0.1667, 0.6667, 0.2302], ["C", 0.3333, 0.0, 0.2302], ["C", 0.1667, 0.1667, 0.2302], ["C", 0.3333, 0.5, 0.2302], ["C", 0.5, 0.8333, 0.2302], ["C", 0.5, 0.3333, 0.2302], ["C", 0.6667, 0.6667, 0.2302], ["C", 0.8333, 0.0, 0.2302], ["C", 0.6667, 0.1667, 0.2302], ["C", 0.8333, 0.5, 0.2302], ["C", 0.0, 0.8333, 0.2302], ["C", 0.0, 0.3333, 0.2302], ["H", 0.1667, 0.6667, 0.2532], ["H", 0.3333, 0.0, 0.2532], ["H", 0.1667, 0.1667, 0.2532], ["H", 0.3333, 0.5, 0.2532], ["H", 0.5, 0.8333, 0.2532], ["H", 0.5, 0.3333, 0.2532], ["H", 0.6667, 0.6667, 0.2532], ["H", 0.8333, 0.0, 0.2532], ["H", 0.6667, 0.1667, 0.2532], ["H", 0.8333, 0.5, 0.2532], ["H", 0.0, 0.8333, 0.2532], ["H", 0.0, 0.3333, 0.2532], ["La", 0.3005, 0.8499, 0.9321], ["O", 0.5669, 0.458, 0.7706], ["O", 0.7631, 0.4435, 0.6775], ["La", 0.4523, 0.3263, 0.9311], ["O", 0.2342, 0.2404, 0.7641], ["La", 0.7011, 0.4149, 0.8554], ["La", 0.9682, 0.2223, 0.7319], ["O", 0.8588, 0.9534, 0.7542], ["O", 0.6692, 0.3347, 0.963], ["O", 0.1515, 0.4515, 0.8664], ["O", 0.9702, 0.5562, 0.8373], ["O", 0.8751, 0.6455, 0.7529], ["O", 0.5162, 0.7861, 0.6772], ["La", 0.0955, 0.6344, 0.7299], ["O", 0.4248, 0.7652, 0.8963], ["O", 0.1416, 0.9067, 0.7613], ["La", 0.6945, 0.0852, 0.8098], ["O", 0.9043, 0.3972, 0.7266], ["La", 0.0982, 0.7831, 0.8082], ["O", 0.1454, 0.8064, 0.6256], ["La", 0.8764, 0.5501, 0.932], ["O", 0.502, 0.6684, 0.7522], ["O", 0.6714, 0.6808, 0.8832], ["O", 0.8507, 0.1951, 0.6244], ["O", 0.3351, 0.67, 0.9619], ["La", 0.4134, 0.4189, 0.7326], ["O", 0.3312, 0.8232, 0.7193], ["O", 0.0972, 0.6631, 0.9062], ["O", 0.2904, 0.7951, 0.8404], ["O", 0.6302, 0.2764, 0.8109], ["La", 0.5182, 0.3019, 0.658], ["La", 0.2458, 0.0863, 0.8709], ["O", 0.4938, 0.488, 0.6854], ["O", 0.087, 0.1162, 0.9017], ["O", 0.8875, 0.2591, 0.7792], ["O", 0.4966, 0.9957, 0.6251], ["O", 0.8376, 0.1614, 0.9657], ["O", 0.4187, 0.3142, 0.8597], ["La", 0.0392, 0.0645, 0.7934], ["La", 0.0706, 0.4165, 0.8153], ["O", 0.5128, 0.512, 0.9637], ["La", 0.5779, 0.8781, 0.7246], ["O", 0.9141, 0.3259, 0.9114], ["La", 0.5802, 0.7239, 0.9262], ["La", 0.1598, 0.4635, 0.9274], ["O", 0.3194, 0.153, 0.9642], ["O", 0.1291, 0.6099, 0.6781], ["Mg", 0.7384, 0.7589, 0.845], ["La", 0.3609, 0.0386, 0.7365], ["O", 0.166, 0.3328, 0.627], ["La", 0.9195, 0.1712, 0.8771], ["La", 0.69, 0.0307, 0.656], ["O", 0.6678, 0.8389, 0.6241], ["La", 0.9308, 0.5129, 0.6455], ["O", 0.9071, 0.8288, 0.8174], ["La", 0.1035, 0.1021, 0.661], ["La", 0.6889, 0.6967, 0.6587], ["La", 0.398, 0.7299, 0.7935], ["Mg", 0.7083, 0.2706, 0.7039], ["La", 0.313, 0.8628, 0.663], ["O", 0.7023, 0.856, 0.9663], ["O", 0.3199, 0.4887, 0.8131], ["O", 0.7777, 0.0014, 0.9138], ["O", 0.8644, 0.9101, 0.6843], ["O", 0.8352, 0.6863, 0.9642], ["O", 0.6187, 0.8196, 0.8192], ["O", 0.8321, 0.6522, 0.6249], ["O", 0.516, 0.9632, 0.7695], ["O", 0.3756, 0.4737, 0.9109], ["La", 0.9514, 0.0404, 0.9452], ["O", 0.1839, 0.9829, 0.6955], ["O", 0.6849, 0.3385, 0.6235], ["Mg", 0.4661, 0.9254, 0.8693], ["O", 0.6351, 0.5565, 0.8275], ["O", 0.3172, 0.156, 0.6271], ["O", 0.7634, 0.1144, 0.7056], ["O", 0.4002, 0.0357, 0.8964], ["Mg", 0.1378, 0.6315, 0.867], ["La", 0.9651, 0.8622, 0.7243], ["O", 0.6672, 0.094, 0.8595], ["O", 0.5251, 0.1049, 0.6813], ["O", 0.2199, 0.0611, 0.8214], ["O", 0.5, 0.5021, 0.6266], ["O", 0.1409, 0.8307, 0.9656], ["O", 0.5635, 0.2738, 0.731], ["O", 0.6681, 0.3754, 0.9048], ["O", 0.9532, 0.1611, 0.828], ["La", 0.4163, 0.3184, 0.8072], ["O", 0.3149, 0.6662, 0.6251], ["La", 0.4138, 0.5454, 0.8634], ["La", 0.301, 0.5151, 0.6624], ["La", 0.7494, 0.3912, 0.7655], ["O", 0.1471, 0.6144, 0.7793], ["O", 0.5025, 0.0001, 0.9636], ["O", 0.9795, 0.9858, 0.6238], ["La", 0.6801, 0.1603, 0.9284], ["La", 0.7059, 0.6958, 0.7828], ["O", 0.1674, 0.3104, 0.6977], ["O", 0.148, 0.3022, 0.9639], ["O", 0.0101, 0.4995, 0.9645]]}, "definitions": "The barrier for holes is the channel's valence edge less the insulator's, and that for electrons is the insulator's conduction edge less the channel's. By our own rule, the glass's valence edge passes over one filled level for every 20 anions, which in oxides usually puts it 0.2 to 0.7 eV under the highest, and with nitrogen can put it further. Its conduction edge passes over up to as many empty levels that are spread over fewer than ten atoms.", "notes_on_the_results": {"caveats": ["Half or more of this design's stacks partly crystallised, so its mean barriers aren't those of a wholly amorphous insulator."]}, "run_times": ["r²SCAN and HSE06 on the channel's crystal (8 atoms): 8 s on 16 vCPUs (Intel Xeon).", "melt, quench and vibrations of the glass with PET-MAD, 6 runs (93 atoms): 1,306 to 1,490 s each on 4 vCPUs (AMD EPYC, Intel Xeon).", "r²SCAN relaxation of the glass in the DFT code, 6 runs (93 atoms): 139 to 777 s each on 16 vCPUs (AMD EPYC).", "levels of the glass in the DFT code, once with HSE06 and twice with dielectric-dependent PBE0, 6 runs (93 atoms): 249 to 1,548 s each on 16 vCPUs (AMD EPYC, Intel Xeon).", "melt and quench of the insulator on the channel with PET-MAD, 10 runs (268 atoms): 1,002 to 2,963 s each on 16 vCPUs (AMD EPYC).", "r²SCAN relaxation of the stack in the DFT code, 10 runs (364 atoms): 215 to 631 s each on 16 vCPUs (AMD EPYC, Intel Xeon)."]}